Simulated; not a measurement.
{"formula": "Sr2InNbO6", "space_group": "C2/m", "property": "electric field gradients and quadrupole couplings", "method": {"name": "r²SCAN", "program": "dft", "known_error": "In our tests on 74 crystals, 83 quadrupole couplings of various elements lay typically 10% from the measured ones, and within 25% four times in five, though small ones can be far off."}, "notes": ["The gradients are for atoms at rest. Vzz is the tensor's principal value of largest size. A coupling is the size of eQVzz/h, for the isotope's tabulated quadrupole moment Q (Stone, IAEA, INDC(NDS)-0833, 2021). A site's number counts its element's sites in the structure's order.", "Spin–orbit coupling is left out, which can move the gradients at and beside In. In our tests it moved some heavy elements' by next to nothing, and Bi's in Bi₂Se₃ by over half.", "The remaining notes are on the crystal's structure and ground state.", "In a wide-gap oxide of Ti, V, Nb, Ta, Mo or W, the gap in r²SCAN is typically 0 to 15% below the measured edge of absorption, by our tests."], "values": {"sites": {"Sr": {"Vzz_1e21_V_per_m2": -4.39, "asymmetry": 0.5, "isotope": "87Sr", "quadrupole_coupling_size_MHz": 32.3, "highest_NQR_line_MHz": 5.28}, "In": {"Vzz_1e21_V_per_m2": -1.31, "asymmetry": 0.43, "Vzz_axis": "at 45° to its shortest bond (to O)", "isotope": "115In", "quadrupole_coupling_size_MHz": 24.5, "highest_NQR_line_MHz": 4.03}, "Nb": {"Vzz_1e21_V_per_m2": 1.29, "asymmetry": 0.66, "isotope": "93Nb", "quadrupole_coupling_size_MHz": 9.94, "highest_NQR_line_MHz": 1.6}, "O1": {"Vzz_1e21_V_per_m2": 3.26, "asymmetry": 0.51, "isotope": "17O", "quadrupole_coupling_size_MHz": 2.02, "highest_NQR_line_MHz": 0.578}, "O2": {"Vzz_1e21_V_per_m2": 3.19, "asymmetry": 0.16, "isotope": "17O", "quadrupole_coupling_size_MHz": 1.97, "highest_NQR_line_MHz": 0.589}}}, "structure": {"cell": {"a": 9.924, "b": 5.746, "c": 5.786, "beta": 125.39}, "sites": [["Sr", "4i", 0.2496, 0, 0.7409], ["In", "2a", 0, 0, 0], ["Nb", "2d", 0, 0.5, 0.5], ["O", "4i", 0.261, 0, 0.1843], ["O", "8j", 0.0418, 0.2584, 0.303]], "relaxed_in": "r²SCAN", "starting_structure": "a calculated one from the Alexandria database"}, "ground_state": {"method": "r²SCAN", "program": "dft", "energy_above_hull_meV_per_atom": 0, "magnetic_order": "none"}, "notes_on_the_results": {"notes": ["By Löwdin's projections, In's p orbital along the axis of Vzz holds 0.42 electrons, and the two across it 0.41 each on average. These counts move charge from anions to cations, so they compare only between sites with like neighbours, and to about 0.03 electron. In our tests an imbalance of under 0.2 electron followed the gradient poorly."]}, "run_times": {"this_property": ["r²SCAN single point with electric field gradients (10 atoms, 300 k-points): 18 s on 4 vCPUs (AMD EPYC).", "r²SCAN single point (10 atoms, 300 k-points): 22 s on 4 vCPUs (AMD EPYC).", "Together these used 2.7 vCPU-minutes."]}}